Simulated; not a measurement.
{"formula": "Sb2S3", "space_group": "Pnma", "property": "the elastic constants, and the bulk, shear and Young's moduli, in a hybrid", "method": {"name": "small strains in a hybrid, starting from the crystal as relaxed in B3LYP", "program": "dft", "run_in": "B3LYP", "as_run": ["The DFT code strained the relaxed crystal in B3LYP. Its stresses are corrected for a coarse k-mesh by runs of r²SCAN."], "by_quantity": ["elastic constant C₁₁, elastic constant C₁₂, elastic constant C₁₃, elastic constant C₃₃, elastic constant C₄₄, elastic constant C₆₆: B3LYP; from a calculation that gave no moduli"], "in_general": "The crystal is strained slightly along each independent direction, in the hybrid that relaxed it and its own magnetic order. Each cell's atoms are relaxed on a coarse k-mesh, and r²SCAN's change of stress on a fine one corrects for that, except in a magnetic or correlated insulator, or where a strain nearly closes r²SCAN's gap. The moduli are Hill's means at 0 K. The DFT code relaxes the crystal and each strained cell's atoms, and gives the stresses. Our own scripts combine them and fit the constants."}, "notes": ["The DFT code strained the relaxed crystal in B3LYP. Its stresses are corrected for a coarse k-mesh by runs of r²SCAN."], "caution": "Some of these results are doubtful; see the notes after them.", "structure": {"cell": {"a": 13.285, "b": 3.888, "c": 11.911}, "sites": [["Sb", "4c", 0.0459, 0.25, 0.173], ["Sb", "4c", 0.374, 0.25, 0.9653], ["S", "4c", 0.0432, 0.25, 0.6163], ["S", "4c", 0.1827, 0.25, 0.3184], ["S", "4c", 0.3765, 0.25, 0.5661]], "relaxed_in": "B3LYP", "starting_structure": "a measured one from the Crystallography Open Database"}, "values": {"bulk_modulus_in_GPa": null, "shear_modulus_in_GPa": null, "Young's_modulus_in_GPa": null}, "notes_on_the_results": {"notes": ["Elastic constants in GPa (atoms relaxed under strains of about 1%, x along a and y in the plane of a and b): C₁₁ = 5.1, C₁₂ = 3.9, C₁₃ = 3.1, C₂₂ = 72.9, C₂₃ = 8.8, C₃₃ = 14.1, C₄₄ = 13.7, C₅₅ = 3.6, C₆₆ = −1.9.", "The crystal is mechanically unstable, and has no moduli: the strain ε₆ lowers its energy. That strain's stiffness is so near zero that a small error could reverse this."], "on_the_method": {"caveats": ["The crystal is mechanically unstable, and has no moduli: the strain ε₆ lowers its energy. That strain's stiffness is so near zero that a small error could reverse this.", "Its layers, chains or molecules are all but unbound in this functional, so its volume probably depends on where the relaxation stopped."]}}, "run_times": {"this_calculation": ["r²SCAN relaxation in a fixed cell for the elastic constants, 7 runs (20 atoms, 32 k-points): from 41 s (7 steps) to 2.7 min (9 steps) on 16 vCPUs (AMD EPYC), summing to 10 min.", "B3LYP relaxation in a fixed cell for the elastic constants, 6 runs (20 atoms, 6 k-points): from 5.2 min (7 steps) to 9.7 min (10 steps) on 16 vCPUs (AMD EPYC), summing to 45 min.", "r²SCAN single point for the elastic constants, 12 runs (20 atoms): from 15 s (6 k-points) to 50 s (32 k-points) on 4 vCPUs (AMD EPYC), summing to 6.1 min.", "Together these used 15 vCPU-hours."]}}